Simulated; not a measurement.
{"formula": "C11H18N4O5SZn", "space_group": "P-1", "property": "band gap under pressure", "method": {"name": "r²SCAN+rVV10, from cells of slightly less and more volume with the shape and atoms relaxed, at 0 K", "program": "dft", "known_error": "In our tests of r²SCAN on nine mostly stiff crystals without moments, the gap's dE/d ln V was on average 1.0 eV from the measured one and its dE/dP 7 meV per GPa, though a soft crystal's error per GPa can be many times that."}, "notes": ["The remaining notes are on the crystal's structure and ground state.", "The gap in r²SCAN+rVV10 is typically 20 to 30% too narrow, by our tests."], "caution": "Some of these results are doubtful; see the notes after them.", "values": {"gap_slope_with_pressure_meV_per_GPa": null, "gap_slope_with_log_volume_eV": null, "least_direct_gap_slope_with_log_volume_eV": null, "hydrostatic_bulk_modulus_GPa": null}, "structure": {"cell": {"a": 8.747, "b": 9.82, "c": 10.079, "alpha": 79.1, "beta": 67.48, "gamma": 64.53}, "sites": [["N", "2i", 0.1099, 0.3948, 0.3486], ["N", "2i", 0.174, 0.8055, 0.8022], ["N", "2i", 0.2691, 0.3887, 0.3435], ["N", "2i", 0.3197, 0.8181, 0.8063], ["H", "2i", 0.0763, 0.1704, 0.772], ["H", "2i", 0.0606, 0.0912, 0.3932], ["H", "2i", 0.0675, 0.3083, 0.392], ["H", "2i", 0.0951, 0.3392, 0.0311], ["H", "2i", 0.1254, 0.8349, 0.49], ["H", "2i", 0.1173, 0.8333, 0.2381], ["H", "2i", 0.1537, 0.4943, 0.7977], ["H", "2i", 0.1534, 0.8105, 0.7071], ["H", "2i", 0.156, 0.1691, 0.1321], ["H", "2i", 0.2118, 0.1659, 0.9441], ["H", "2i", 0.2413, 0.4844, 0.6091], ["H", "2i", 0.2405, 0.32, 0.7167], ["H", "2i", 0.3935, 0.8525, 0.0958], ["H", "2i", 0.4075, 0.6677, 0.2679], ["H", "2i", 0.4408, 0.2938, 0.0222], ["H", "2i", 0.4565, 0.4912, 0.8419], ["H", "2i", 0.4975, 0.8966, 0.9147], ["H", "2i", 0.5005, 0.4878, 0.3452], ["Zn", "2i", 0.4688, 0.1987, 0.3669], ["C", "2i", 0.016, 0.5276, 0.2963], ["C", "2i", 0.0646, 0.7882, 0.9346], ["C", "2i", 0.0707, 0.7725, 0.1922], ["C", "2i", 0.1086, 0.2218, 0.042], ["C", "2i", 0.1202, 0.6135, 0.2535], ["C", "2i", 0.1447, 0.787, 0.0311], ["C", "2i", 0.1644, 0.4405, 0.7069], ["C", "2i", 0.278, 0.5208, 0.285], ["C", "2i", 0.3044, 0.8066, 0.9454], ["C", "2i", 0.4408, 0.5482, 0.2628], ["C", "2i", 0.4461, 0.8158, 0.986], ["O", "2i", 0.0466, 0.8137, 0.5834], ["O", "2i", 0.2461, 0.9268, 0.3439], ["O", "2i", 0.3341, 0.0703, 0.4496], ["O", "2i", 0.4308, 0.7989, 0.49], ["O", "2i", 0.4433, 0.0963, 0.7455], ["S", "2i", 0.3965, 0.9239, 0.38]], "relaxed_in": "r²SCAN+rVV10", "starting_structure": "a measured one from the Crystallography Open Database"}, "ground_state": {"method": "r²SCAN+rVV10", "program": "dft", "energy_above_hull_meV_per_atom": 166, "band_gap_eV": 4.53, "magnetic_order": "none"}, "notes_on_the_results": {"notes": ["Under pressure the structure rearranges, with atoms moving by up to 0.19 Å, so the numbers that follow may be far off, and don't count as results. With 2% less and more volume (steps of 0.02 in ln V), and the shape and atoms relaxed, the pressure changes by +0.31 and −0.27 GPa, which is a bulk modulus of 14.4 GPa. Each 1% of volume changes a by 0.16%, b by 0.27% and c by 0.47%, and the angles too. The r²SCAN+rVV10 gap changes by −49 meV when squeezed and by +51 meV when stretched, so dE/d ln V is 2.49 eV and dE/dP is −173.2 meV per GPa. The gap stays direct, so the least direct gap has nearly the same slope.", "Its elastic constants didn't settle whether the structure is mechanically stable, and these results are for it with its symmetry kept."]}, "run_times": {"this_property": ["r²SCAN+rVV10 relaxation in a fixed cell, 11 runs (80 atoms, 80 k-points): from 62 s (1 step) to 7.9 min (12 steps) on 16 vCPUs, summing to 42 min.", "r²SCAN+rVV10 single point with band energies, 3 runs (80 atoms, 3×3×3 k-mesh, bands at 65 k-points): 22 to 89 s each on 16 vCPUs, summing to 2.7 min.", "Together these used 12 vCPU-hours."]}}